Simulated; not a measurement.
{"formula": "NpN2", "space_group": "Fm-3m", "property": "Bader charges", "method": {"name": "r²SCAN, with Bader's analysis of the density", "program": "our DFT code", "known_error": "In our tests on over 100 crystals, our DFT code's and VASP's mean charges of an element differed by 0.01 e in the median, and by about 0.3 e at most, in perchlorates, where our DFT code's match a calculation with all the electrons."}, "notes": ["A Bader charge is not an oxidation state: in a salt it's usually smaller, and in an alloy it also counts how the atoms share the space.", "Our own script averages the atoms' charges, and gives any maximum of the density on a bond between two like atoms of a non-metal or metalloid to those atoms.", "Electrons between the atoms, as in an electride, count as an atom's unless the density has a maximum there.", "The values leave out spin–orbit coupling.", "The remaining notes are on the crystal's structure and ground state.", "A partly filled 5f shell has several states in r²SCAN, and a calculation can end in one that is up to 0.1 eV per atom above the lowest, with another gap and another ranking of the magnetic orders. In our tests, r²SCAN's volumes for metals with moments on uranium, plutonium or americium ran from 6% too small to 15% too large.", "The ground state's moments on neptunium are the spins alone, without the orbital moments that spin–orbit coupling brings. The real moments on neptunium, and their order, may be quite different, and in many such metals they vanish.", "DFT can miss strong correlation in the 5f bands of neptunium, so the real states at the Fermi level may be quite different.", "r²SCAN can give a metal moments that are too large, or that the real one lacks, and can choose the wrong order."], "caution": "The crystal's structure or ground state is in some doubt; see the notes after the results.", "structure": {"cell": {"a": 5.23}, "sites": [["Np", "4a", 0, 0, 0], ["N", "8c", 0.25, 0.25, 0.25]], "relaxed_in": "r²SCAN", "starting_structure": "a calculated one from the Materials Project"}, "values": {"mean_charges_e": {"Np": 2.4, "N": -1.2}, "mean_basin_volumes_Å3": {"Np": 14.1, "N": 10.9}}, "ground_state": {"method": "r²SCAN", "program": "our DFT code", "energy_above_hull_meV_per_atom": 154, "magnetic_order": "ferromagnetic", "kind_of_order_is_decided_in_this_method": false}, "notes_on_the_results": {"notes": ["The remaining notes are on the crystal's structure and ground state.", "Another structure of this formula, one from the Materials Project in space group Fm-3m, which starts out like the crystal and relaxes to a lower minimum, lies 5 meV per atom below the crystal.", "A distortion to a lower symmetry shifts atoms by up to 0.01 Å, which is averaged out in the structure that is given."]}, "run_times": {"this_property": ["Our DFT code, r²SCAN single point with Bader charges (3 atoms, 18×18×18 k-mesh, spin-polarised): 71 s on 4 vCPUs (AMD EPYC)."]}}